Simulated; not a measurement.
{"formula": "TlTi5Se8", "space_group": "C2/m", "property": "surface energy and work function", "of": {"face": "(2 0 -1)", "termination": "half a plane of Tl, with Se at 1.07 Å beneath it as cut"}, "method": {"name": "r²SCAN on a slab", "program": "dft", "known_error": "In our r²SCAN tests on four faces of Fe and Ni, work functions were 0.25 to 1.0 eV too low, and Fe's mean surface energy matched measurement; other magnets' are untested."}, "notes": ["The slab was started in the crystal's magnetic order, and no other was tried at the face.", "The surface stress is rough: in our test on one face of a metal, it went from 0.8 to 1.9 N/m with the mesh and the thickness.", "The moments are sizes, for each element's outermost atoms, however deep those lie. Each is within a sphere whose radius is about 0.4 of its atom's shortest bond, so a change in that bond at the face changes the value by that alone.", "The cut leaves half of one plane on each side, and a face that ends in a whole plane can have very different values.", "The cut breaks 12.0 Tl–Se (3.48 to 3.59 Å), 4.8 Ti–Se (2.74 Å) and 2.4 Tl–Tl (3.62 Å) bonds per nm², for the two new faces together.", "The slab is bare and stoichiometric. A learned potential (PET-OMat) chose its cut and starting positions, from which r²SCAN relaxed it. A reconstruction may have been missed, and no other thickness was tried.", "The values leave out spin–orbit coupling.", "The remaining notes are on the crystal's structure and ground state.", "Without a U, r²SCAN can turn an insulating sulfide or selenide with moments into a metal, as r²SCAN did GaV₄S₈ in our tests, though most such metals had no gap in HSE06 either.", "r²SCAN can give a metal moments that are too large, or that the real one lacks, and can choose the wrong order."], "caution": "Some of these results are doubtful; see the notes after them.", "structure": {"cell": {"a": 18.874, "b": 3.624, "c": 9.179, "beta": 103.95}, "sites": [["Tl", "2a", 0, 0, 0], ["Ti", "2d", 0, 0.5, 0.5], ["Ti", "4i", 0.1505, 0, 0.4894], ["Ti", "4i", 0.2094, 0, 0.8519], ["Se", "4i", 0.0733, 0, 0.674], ["Se", "4i", 0.261, 0, 0.3425], ["Se", "4i", 0.3391, 0, 1.0021], ["Se", "4i", 0.4143, 0, 0.6831]], "relaxed_in": "r²SCAN", "starting_structure": "a measured one from the Crystallography Open Database", "slab": {"atoms": 56, "thickness_A": 14.7, "surface_cell": {"a": 7.25, "b": 11.61, "gamma": 81.0}}}, "values": {"surface_energy_J_per_m2": 0.23, "work_function_eV": 3.92, "tensile_surface_stress_averaged_over_directions_N_per_m": 0.1, "outer_atoms_move_out_from_slab_middle_A": {"Tl": -0.53}, "moment_within_spheres_of_topmost_atoms_μB": {"Ti": 0.38}, "their_moment_within_spheres_in_the_crystal_μB": {"Ti": 0.52}}, "ground_state": {"method": "r²SCAN", "program": "dft", "energy_above_hull_meV_per_atom": 0, "magnetic_order": "ferromagnetic", "kind_of_order_is_decided_in_this_method": false}, "notes_on_the_results": {"notes": ["The atoms of so soft a crystal can stay where the learned potential left them, with forces under the limit, so the outer atoms' moves are unsure.", "The remaining notes are on the crystal's structure and ground state.", "The magnetic order is undecided, since the lowest states are too close to rank with confidence."]}, "run_times": {"this_property": ["The learned potential PET-OMat, first guess at the structure, which DFT may not use (14 atoms): 13 s on 4 vCPUs (Intel Xeon).", "The learned potential PET-OMat, screening and relaxations of candidate slabs, 3 runs (at most 96 atoms): from 68 s (1 face) to 4.0 min (16 faces) on 16 vCPUs, summing to 6.8 min.", "r²SCAN relaxation in a fixed cell, 4 runs (spin-polarised, cell with vacuum): from 2.4 min (28 atoms, 40 k-points, 7 steps) to 4.6 min (84 atoms, 8 k-points, 7 steps) on 16 vCPUs, summing to 14 min.", "r²SCAN single point, 7 runs (spin-polarised): from 58 s (14 atoms, 648 k-points) to 4.6 min (84 atoms, 18 k-points, cell with vacuum) on 16 vCPUs (AMD EPYC), summing to 18 min.", "Together these used 10 vCPU-hours.", "These runs were for 4 cuts of its faces together."]}}